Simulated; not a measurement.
{"material": "K₀.₅Na₀.₅NbO₃/LaGaO₃ on GdScO₃(001)", "family": "junctions of perovskite oxides", "design": {"substrate": "GdScO3", "face": "001", "first": "K0.5Na0.5NbO3", "second": "LaGaO3"}, "junction": "K₀.₅Na₀.₅NbO₃/LaGaO₃ on GdScO₃(001)", "structure": "perovskite", "substrate": "GdScO₃", "face": "(001)", "method": {"program": "dft", "version": "0.2.0 for most permittivities and relaxations of superlattices", "settings": "PAW at 520 eV. Each layer is relaxed in r²SCAN as a strained bulk crystal. Its band edges are those of a dielectric-dependent hybrid, which is PBE0 with its share of exact exchange set once to the inverse of the layer's electronic permittivity in r²SCAN. r²SCAN adds the shifts from a finer k-mesh and from spin–orbit coupling. The potentials at the atoms of an r²SCAN superlattice line up the two layers, whose middles are held while the interfaces relax, and the barriers are the mean of its two interfaces'."}, "check_against_measurements": {"summary": "The barrier for holes was compared with five measured junctions (Schafranek et al., 2011; Treske et al., 2015; Baniecki et al., 2017; Kim et al., 2019; Hoffmann et al., 2026), which are too few for a verdict. Two of the five are photoemission values that their authors think 0.3 and 0.4 eV too small, and two more junctions were left out since laboratories disagree. Its mean error was 0.58 eV in a value, more than the measured values' mean size of 0.34 eV, and 0.43 eV in a change between two junctions, which beats predicting no change (0.73 eV) only through one of the five. Two barriers calculated as 1.1 eV were measured as 0.16 and 0.30 eV, and one calculated as −0.54 eV as 0.15 eV. HSE06, which hadn't been chosen beforehand, did better on the same five, with 0.37 eV in a value and 0.16 eV in a change. The barrier for electrons did worse than predicting no change, with a mean error of 1.2 eV on six junctions, whose values were derived from valence offsets and gaps, or from tunnelling fits that their authors call underestimates (Kim et al., 2017 and 2019; Cho et al., 2021). Alloys and the gaps are unchecked.", "properties": {"barrier for holes": {"bar": "missed, with too few cases, an error in a change of 0.43 eV, against a bar of 0.35 and 0.73 for predicting no change, and an error in a value of 0.58 eV, against a bar of 0.17", "least_change_taken_as_resolved": "0.75 eV"}}, "failed": {"barrier for electrons": "an error in a change of 0.83 eV, against a bar of 0.13 and 0.27 for predicting no change"}}, "warnings": "An alloy is one small ordered cell, the interfaces are undoped, and the atoms don't vibrate. Whether a layer could be grown, or would relax its strain, separate or take another structure, is untested. Each bulk layer keeps a centre of inversion, so a ferroelectric is calculated unpolarised. The superlattice's free planes can polarise. In five junctions with a titanate, barring their moves in the plane changed the r²SCAN line-up by up to 0.05 eV. Relaxed in the DFT code's r²SCAN, eleven alloys' lattice constants lay from 0.1% below to 0.8% above the interpolated ones, so an alloy's strains can be out by that much. Two B cations in equal amounts are in rock-salt order, whose gap may be far from a random alloy's. The layers share an AO plane at one interface and a BO₂ plane at the other, and the barriers are the mean of the two. Those planes leave no charge even where the cations' valences differ, so any electron gas is left out.", "definitions": "The barrier for electrons is the second layer's conduction edge less the first's, and that for holes is the first's valence edge less the second's. Of the four methods, the last is the result, and the only one that the check against measurements speaks of. The substrate only sets the lattice in the plane. Strain is positive under tension, against a lattice that in an alloy is interpolated linearly between calculated ones.", "barriers_from_the_first_layer_into_the_second_eV": {"r²SCAN": {"electrons": 2.292, "holes": -0.157}, "HSE06": {"electrons": 2.369, "holes": -0.095}, "dielectric-dependent hybrid": {"electrons": 2.396, "holes": 0.103}, "that hybrid with spin–orbit coupling": {"electrons": 2.438, "holes": 0.106}}, "calculated_alignment": "straddling (type I)", "layers": [{"material": "K₀.₅Na₀.₅NbO₃", "is_an_ordered_model_of_an_alloy": true, "strains_along_the_cell_vectors_in_the_plane_percent": [0.52, 0.52], "principal_strains_in_the_plane_percent": [0.52, 0.52], "strain_along_the_growth_percent": 0.91, "mean_bonds_A": {"Nb–O": 1.983}, "mean_B_O_B_angles_degrees": {"in the plane": 179.0, "across the plane": 179.9}, "electronic_permittivity_r2scan": 5.57, "share_of_exact_exchange": 0.18, "orbitals_of_the_edges_r2scan": {"valence": {"O 2p": 1.0}, "conduction": {"Nb 4d": 1.0}}, "gap_eV": {"r²SCAN": 2.023, "HSE06": 2.909, "dielectric-dependent hybrid": 3.062, "that hybrid with spin–orbit coupling": 3.017}, "structure_before_relaxing_A": {"symbols": ["O", "O", "O", "O", "O", "O", "O", "O", "O", "O", "O", "O", "Nb", "Nb", "Nb", "Nb", "K", "Na", "K", "Na"], "cell": [[5.601, 0.0, 0.0], [0.0, 5.601, 0.0], [0.0, 0.0, 7.855495]], "positions": [[1.260225, 1.540275, -0.196387], [4.060725, 1.260225, 0.196387], [1.540275, 4.340775, -0.196387], [4.340775, 4.060725, 0.196387], [0.28005, 0.0, 1.963874], [2.52045, 2.8005, 1.963874], [1.260225, 1.540275, 4.124135], [4.060725, 1.260225, 3.73136], [1.540275, 4.340775, 4.124135], [4.340775, 4.060725, 3.73136], [-0.28005, 0.0, 5.891621], [3.08055, 2.8005, 5.891621], [0.0, 0.0, 0.0], [2.8005, 2.8005, 0.0], [0.0, 0.0, 3.927747], [2.8005, 2.8005, 3.927747], [2.8005, 0.0, 1.963874], [0.0, 2.8005, 1.963874], [2.8005, 0.0, 5.891621], [0.0, 2.8005, 5.891621]]}, "structure_after_relaxing_A": {"symbols": ["O", "O", "O", "O", "O", "O", "O", "O", "O", "O", "O", "O", "Nb", "Nb", "Nb", "Nb", "K", "Na", "K", "Na"], "cell": [[5.601, 0.0, 0.0], [0.0, 5.601, 0.0], [0.0, 0.0, 7.951617]], "positions": [[1.38827, 1.412231, 7.951506], [4.213216, 1.412716, -0.002231], [1.387784, 4.188284, 7.953847], [4.21273, 4.188769, 0.000111], [-0.001226, 0.001722, 1.987904], [2.801938, 2.799258, 1.987904], [1.38827, 1.412231, 3.975919], [4.213216, 1.412716, 3.978039], [1.387784, 4.188284, 3.973578], [4.21273, 4.188769, 3.975698], [5.602226, -0.001722, 5.963713], [2.799062, 2.801742, 5.963713], [-0.0, 0.0, -0.0], [2.8005, 2.8005, 0.0], [-0.0, 0.0, 3.975808], [2.8005, 2.8005, 3.975808], [2.800433, -0.000101, 1.987904], [-0.000557, 2.800014, 1.987904], [2.800567, 0.000101, 5.963713], [0.000557, 2.800986, 5.963713]]}}, {"material": "LaGaO₃", "is_an_ordered_model_of_an_alloy": false, "strains_along_the_cell_vectors_in_the_plane_percent": [1.67, 1.67], "principal_strains_in_the_plane_percent": [1.67, 1.67], "strain_along_the_growth_percent": -1.49, "mean_bonds_A": {"Ga–O": 1.995}, "mean_B_O_B_angles_degrees": {"in the plane": 159.9, "across the plane": 155.7}, "electronic_permittivity_r2scan": 4.65, "share_of_exact_exchange": 0.215, "orbitals_of_the_edges_r2scan": {"valence": {"O 2p": 0.935, "La 5p": 0.015, "La 5d": 0.036, "La 4f": 0.009}, "conduction": {"O 2s": 0.249, "O 2p": 0.097, "Ga 4s": 0.511, "La 5s": 0.013, "La 6s": 0.076, "La 5d": 0.048, "La 4f": 0.007}}, "gap_eV": {"r²SCAN": 4.159, "HSE06": 5.183, "dielectric-dependent hybrid": 5.561, "that hybrid with spin–orbit coupling": 5.561}, "structure_before_relaxing_A": {"symbols": ["O", "O", "O", "O", "O", "O", "O", "O", "O", "O", "O", "O", "Ga", "Ga", "Ga", "Ga", "La", "La", "La", "La"], "cell": [[5.601, 0.0, 0.0], [0.0, 5.601, 0.0], [0.0, 0.0, 7.712972]], "positions": [[1.260225, 1.540275, -0.192847], [4.060725, 1.260225, 0.192847], [1.540275, 4.340775, -0.192847], [4.340775, 4.060725, 0.192847], [0.280018, 0.0, 1.928243], [2.520482, 2.8005, 1.928243], [1.260225, 1.540275, 4.049333], [4.060725, 1.260225, 3.66364], [1.540275, 4.340775, 4.049333], [4.340775, 4.060725, 3.66364], [-0.280018, 0.0, 5.784729], [3.080518, 2.8005, 5.784729], [0.0, 0.0, 0.0], [2.8005, 2.8005, 0.0], [0.0, 0.0, 3.856486], [2.8005, 2.8005, 3.856486], [2.8005, 0.0, 1.928243], [0.0, 2.8005, 1.928243], [2.8005, 0.0, 5.784729], [0.0, 2.8005, 5.784729]]}, "structure_after_relaxing_A": {"symbols": ["O", "O", "O", "O", "O", "O", "O", "O", "O", "O", "O", "O", "Ga", "Ga", "Ga", "Ga", "La", "La", "La", "La"], "cell": [[5.601, 0.0, 0.0], [0.0, 5.601, 0.0], [0.0, 0.0, 7.673856]], "positions": [[1.267189, 1.537701, 7.379169], [4.067689, 1.262799, 0.294687], [1.533311, 4.338201, 7.379169], [4.333811, 4.063299, 0.294687], [0.408179, 0.06722, 1.918464], [2.392321, 2.86772, 1.918464], [1.267189, 1.537701, 4.131615], [4.067689, 1.262799, 3.542241], [1.533311, 4.338201, 4.131615], [4.333811, 4.063299, 3.542241], [5.192821, -0.06722, 5.755392], [3.208679, 2.73328, 5.755392], [0.0, -0.0, 0.0], [2.8005, 2.8005, 0.0], [0.0, -0.0, 3.836928], [2.8005, 2.8005, 3.836928], [2.8302, -0.136503, 1.918464], [-0.0297, 2.663997, 1.918464], [2.7708, 0.136503, 5.755392], [0.0297, 2.937003, 5.755392]]}}], "superlattice": {"thicknesses_A": {"K₀.₅Na₀.₅NbO₃": 21.9, "LaGaO₃": 24.9}, "atoms_held": [1, 3, 6, 8, 11, 14, 17, 20, 23, 26, 29, 31, 34, 36, 39, 42, 45, 48, 51, 53, 56, 59, 63, 66, 70, 73, 76, 79, 82, 85, 89, 92, 95, 98, 102, 105, 108, 111, 115, 118], "structure_before_relaxing_A": {"symbols": ["O", "O", "O", "O", "O", "O", "O", "O", "O", "O", "O", "O", "O", "O", "O", "O", "O", "O", "O", "O", "O", "O", "O", "O", "O", "O", "O", "O", "O", "O", "O", "O", "O", "Nb", "Nb", "Nb", "Nb", "Nb", "Nb", "Nb", "Nb", "Nb", "Nb", "Nb", "K", "K", "K", "Na", "Na", "Na", "K", "K", "Na", "Na", "Na", "O", "O", "O", "O", "O", "O", "O", "O", "O", "O", "O", "O", "O", "O", "O", "O", "O", "O", "O", "O", "O", "O", "O", "O", "O", "O", "O", "O", "O", "O", "O", "O", "O", "O", "O", "O", "O", "O", "O", "Ga", "Ga", "Ga", "Ga", "Ga", "Ga", "Ga", "Ga", "Ga", "Ga", "Ga", "Ga", "Ga", "La", "La", "La", "La", "La", "La", "La", "La", "La", "La", "La", "La", "La"], "cell": [[5.601, 0.0, 0.0], [0.0, 5.601, 0.0], [0.0, 0.0, 46.806979]], "positions": [[1.38827, 1.412231, 46.806868], [1.38827, 1.412231, 7.951506], [1.38827, 1.412231, 15.903123], [4.213216, 1.412716, 7.949386], [4.213216, 1.412716, 15.901003], [1.387784, 4.188284, 0.00223], [1.387784, 4.188284, 7.953847], [1.387784, 4.188284, 15.905464], [4.21273, 4.188769, 7.951728], [4.21273, 4.188769, 15.903345], [5.599774, 0.001722, 1.987904], [5.599774, 0.001722, 9.939521], [5.599774, 0.001722, 17.891138], [2.801938, 2.799258, 1.987904], [2.801938, 2.799258, 9.939521], [2.801938, 2.799258, 17.891138], [1.38827, 1.412231, 3.975919], [1.38827, 1.412231, 11.927536], [1.38827, 1.412231, 19.879153], [4.213216, 1.412716, 3.978039], [4.213216, 1.412716, 11.929656], [4.213216, 1.412716, 19.881273], [1.387784, 4.188284, 3.973578], [1.387784, 4.188284, 11.925195], [1.387784, 4.188284, 19.876812], [4.21273, 4.188769, 3.975698], [4.21273, 4.188769, 11.927315], [4.21273, 4.188769, 19.878932], [0.001226, 5.599278, 5.963713], [0.001226, 5.599278, 13.91533], [2.799062, 2.801742, 5.963713], [2.799062, 2.801742, 13.91533], [2.799062, 2.801742, 21.866947], [0.0, -0.0, 0.0], [0.0, -0.0, 7.951617], [0.0, -0.0, 15.903234], [2.8005, 2.8005, 7.951617], [2.8005, 2.8005, 15.903234], [0.0, -0.0, 3.975808], [0.0, -0.0, 11.927425], [0.0, -0.0, 19.879042], [2.8005, 2.8005, 3.975808], [2.8005, 2.8005, 11.927425], [2.8005, 2.8005, 19.879042], [2.800433, 5.600899, 1.987904], [2.800433, 5.600899, 9.939521], [2.800433, 5.600899, 17.891138], [5.600443, 2.800014, 1.987904], [5.600443, 2.800014, 9.939521], [5.600443, 2.800014, 17.891138], [2.800567, 0.000101, 5.963713], [2.800567, 0.000101, 13.91533], [0.000557, 2.800986, 5.963713], [0.000557, 2.800986, 13.91533], [0.000557, 2.800986, 21.866947], [1.267189, 1.537701, 23.490724], [1.267189, 1.537701, 31.16458], [1.267189, 1.537701, 38.838436], [4.067689, 1.262799, 24.080098], [4.067689, 1.262799, 31.753954], [4.067689, 1.262799, 39.42781], [4.067689, 1.262799, 0.294687], [1.533311, 4.338201, 23.490724], [1.533311, 4.338201, 31.16458], [1.533311, 4.338201, 38.838436], [4.333811, 4.063299, 24.080098], [4.333811, 4.063299, 31.753954], [4.333811, 4.063299, 39.42781], [4.333811, 4.063299, 0.294687], [0.408179, 0.06722, 25.703875], [0.408179, 0.06722, 33.377731], [0.408179, 0.06722, 41.051587], [2.392321, 2.86772, 25.703875], [2.392321, 2.86772, 33.377731], [2.392321, 2.86772, 41.051587], [1.267189, 1.537701, 27.917026], [1.267189, 1.537701, 35.590882], [1.267189, 1.537701, 43.264738], [4.067689, 1.262799, 27.327652], [4.067689, 1.262799, 35.001508], [4.067689, 1.262799, 42.675364], [1.533311, 4.338201, 27.917026], [1.533311, 4.338201, 35.590882], [1.533311, 4.338201, 43.264738], [4.333811, 4.063299, 27.327652], [4.333811, 4.063299, 35.001508], [4.333811, 4.063299, 42.675364], [5.192821, 5.53378, 21.866947], [5.192821, 5.53378, 29.540803], [5.192821, 5.53378, 37.214659], [5.192821, 5.53378, 44.888515], [3.208679, 2.73328, 29.540803], [3.208679, 2.73328, 37.214659], [3.208679, 2.73328, 44.888515], [0.0, 0.0, 23.785411], [0.0, 0.0, 31.459267], [0.0, 0.0, 39.133123], [2.8005, 2.8005, 23.785411], [2.8005, 2.8005, 31.459267], [2.8005, 2.8005, 39.133123], [2.8005, 2.8005, 0.0], [0.0, 0.0, 27.622339], [0.0, 0.0, 35.296195], [0.0, 0.0, 42.970051], [2.8005, 2.8005, 27.622339], [2.8005, 2.8005, 35.296195], [2.8005, 2.8005, 42.970051], [2.8302, 5.464497, 25.703875], [2.8302, 5.464497, 33.377731], [2.8302, 5.464497, 41.051587], [5.5713, 2.663997, 25.703875], [5.5713, 2.663997, 33.377731], [5.5713, 2.663997, 41.051587], [2.7708, 0.136503, 21.866947], [2.7708, 0.136503, 29.540803], [2.7708, 0.136503, 37.214659], [2.7708, 0.136503, 44.888515], [0.0297, 2.937003, 29.540803], [0.0297, 2.937003, 37.214659], [0.0297, 2.937003, 44.888515]]}, "structure_after_relaxing_A": {"symbols": ["O", "O", "O", "O", "O", "O", "O", "O", "O", "O", "O", "O", "O", "O", "O", "O", "O", "O", "O", "O", "O", "O", "O", "O", "O", "O", "O", "O", "O", "O", "O", "O", "O", "Nb", "Nb", "Nb", "Nb", "Nb", "Nb", "Nb", "Nb", "Nb", "Nb", "Nb", "K", "K", "K", "Na", "Na", "Na", "K", "K", "Na", "Na", "Na", "O", "O", "O", "O", "O", "O", "O", "O", "O", "O", "O", "O", "O", "O", "O", "O", "O", "O", "O", "O", "O", "O", "O", "O", "O", "O", "O", "O", "O", "O", "O", "O", "O", "O", "O", "O", "O", "O", "O", "Ga", "Ga", "Ga", "Ga", "Ga", "Ga", "Ga", "Ga", "Ga", "Ga", "Ga", "Ga", "Ga", "La", "La", "La", "La", "La", "La", "La", "La", "La", "La", "La", "La", "La"], "cell": [[5.601, 0.0, 0.0], [0.0, 5.601, 0.0], [0.0, 0.0, 46.806979]], "positions": [[1.466564, 1.360524, 46.561115], [1.38827, 1.412231, 7.951506], [1.349096, 1.466951, 15.824363], [4.213216, 1.412716, 7.949386], [4.202473, 1.440726, 15.935597], [1.375614, 4.201646, -0.304803], [1.387784, 4.188284, 7.953847], [1.405555, 4.239015, 15.892652], [4.21273, 4.188769, 7.951728], [4.21388, 4.210288, 15.966527], [5.740811, -0.114247, 2.004957], [5.599774, 0.001722, 9.939521], [5.706626, 0.110453, 17.892691], [2.625945, 2.840348, 1.999174], [2.801938, 2.799258, 9.939521], [2.622134, 2.751732, 17.895978], [1.457025, 1.298117, 4.016359], [1.38827, 1.412231, 11.927536], [1.289182, 1.482035, 20.122038], [4.271168, 1.444593, 3.890218], [4.213216, 1.412716, 11.929656], [4.00758, 1.142885, 19.844521], [1.276399, 4.083188, 4.088214], [1.387784, 4.188284, 11.925195], [1.654591, 4.36711, 20.05034], [4.142395, 4.228167, 3.926668], [4.21273, 4.188769, 11.927315], [4.462312, 3.940294, 19.609933], [-0.046035, 5.58675, 5.969313], [0.001226, 5.599278, 13.91533], [2.846883, 2.785586, 5.974537], [2.799062, 2.801742, 13.91533], [3.131612, 2.814046, 21.793545], [-0.027479, 0.040176, 0.118846], [0.0, 0.0, 7.951617], [0.012953, -0.086268, 15.903564], [2.8005, 2.8005, 7.951617], [2.79263, 2.706633, 15.9059], [-0.004096, 0.109233, 4.033868], [0.0, 0.0, 11.927425], [0.016459, 0.085711, 19.896376], [2.75428, 2.914533, 3.910361], [2.8005, 2.8005, 11.927425], [2.915213, 2.900662, 19.883719], [2.808619, 5.666008, 1.975925], [2.800433, 5.600899, 9.939521], [2.813408, 5.574845, 17.848487], [5.539016, 2.94287, 2.094213], [5.600443, 2.800014, 9.939521], [5.683077, 2.73481, 17.778501], [2.796698, 0.019233, 5.979028], [2.800567, 0.000101, 13.91533], [-0.058283, 2.912456, 5.999643], [0.000557, 2.800986, 13.91533], [0.051257, 2.95485, 22.037804], [1.329767, 1.478812, 23.476643], [1.267189, 1.537701, 31.16458], [1.267044, 1.537551, 38.851156], [4.070667, 1.251989, 23.982467], [4.067689, 1.262799, 31.753954], [4.068482, 1.257843, 39.432004], [4.339419, 1.521406, 0.151305], [1.569799, 4.357536, 23.570738], [1.533311, 4.338201, 31.16458], [1.536707, 4.337082, 38.837003], [4.282315, 4.118634, 24.070445], [4.333811, 4.063299, 31.753954], [4.337929, 4.056941, 39.429326], [4.16804, 4.292652, 0.019666], [0.386046, 0.092291, 25.698125], [0.408179, 0.06722, 33.377731], [0.403237, 0.047416, 41.043448], [2.405824, 2.823288, 25.699107], [2.392321, 2.86772, 33.377731], [2.407289, 2.882826, 41.054243], [1.274828, 1.538955, 27.918485], [1.267189, 1.537701, 35.590882], [1.238461, 1.562387, 43.223179], [4.075407, 1.26403, 27.330466], [4.067689, 1.262799, 35.001508], [4.043522, 1.225163, 42.680974], [1.555134, 4.352203, 27.894379], [1.533311, 4.338201, 35.590882], [1.566876, 4.36394, 43.260947], [4.355359, 4.049313, 27.307779], [4.333811, 4.063299, 35.001508], [4.371805, 4.029059, 42.739025], [5.31086, 5.437369, 21.787989], [5.196989, 5.526425, 29.53655], [5.192821, 5.53378, 37.214659], [5.284473, 5.652286, 44.865359], [3.211399, 2.739806, 29.539237], [3.208679, 2.73328, 37.214659], [3.15667, 2.70345, 44.887664], [0.026857, -0.02595, 23.777109], [0.0, 0.0, 31.459267], [-0.000395, -0.005774, 39.12677], [2.782362, 2.815023, 23.776923], [2.8005, 2.8005, 31.459267], [2.803711, 2.797278, 39.131116], [2.809461, 2.839034, 0.062005], [0.000556, 0.007152, 27.613685], [0.0, 0.0, 35.296195], [0.019671, -0.015219, 42.948157], [2.811435, 2.798654, 27.614305], [2.8005, 2.8005, 35.296195], [2.790572, 2.77963, 42.976918], [2.822561, 5.476591, 25.721411], [2.8302, 5.464497, 33.377731], [2.831303, 5.447897, 41.046227], [5.57291, 2.670909, 25.626966], [5.5713, 2.663997, 33.377731], [5.574659, 2.649547, 41.054341], [2.800061, 0.140605, 22.052231], [2.770896, 0.139823, 29.540234], [2.7708, 0.136503, 37.214659], [2.805643, 0.067932, 44.880392], [0.033527, 2.939173, 29.517388], [0.0297, 2.937003, 37.214659], [-0.004507, 2.847306, 44.906257]]}}, "run_times": ["r²SCAN relaxation of a strained layer in the DFT code, 4 runs (20 atoms): 67 to 83 s each on 16 vCPUs (AMD EPYC, Intel Xeon).", "r²SCAN bands and permittivity of a strained layer in the DFT code, 2 runs (20 atoms): 57 to 82 s each on 16 vCPUs (AMD EPYC).", "r²SCAN, HSE06, dielectric-dependent hybrid and spin–orbit levels of a strained layer in the DFT code, 2 runs (20 atoms): 165 to 171 s each on 16 vCPUs (AMD EPYC, Intel Xeon).", "r²SCAN relaxation of the superlattice (120 atoms): 451 s on 16 vCPUs (Intel Xeon)."]}